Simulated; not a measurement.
{"formula": "YInTe2", "space_group": "P3m1", "property": "spin–orbit splittings at the band edges", "method": {"name": "r²SCAN with spin–orbit coupling", "program": "dft", "known_error": "In our tests on 11 semiconductors with no atom heavier than tellurium, r²SCAN's split-off energies were typically 5% under the measured ones (in Carrier and Wei, arXiv:cond-mat/0403409), while its gaps are usually too narrow, and its spin splittings have had only one test against measurement (Sakano et al., arXiv:1205.3005)."}, "notes": ["The bands, and so the gap, were made self-consistent with spin–orbit coupling, with no atom moved.", "Coordinates of k are in the reciprocal axes of the conventional cell.", "The remaining notes are on the crystal's structure and ground state.", "Without spin–orbit coupling, a narrow gap in r²SCAN+rVV10 of a compound of Sb, Te, Hg or Tl can be too wide as well as too narrow.", "With spin–orbit coupling a gap in r²SCAN+rVV10 is usually too narrow, so it needn't be nearer the real one than the gap without."], "structure": {"cell": {"a": 4.362, "c": 9.037}, "sites": [["Y", "1a", 0, 0, 0], ["In", "1b", "1/3", "2/3", 0.4353], ["Te", "1b", "1/3", "2/3", 0.8174], ["Te", "1c", "2/3", "1/3", 0.211]], "relaxed_in": "r²SCAN+rVV10", "starting_structure": "a calculated one from the Alexandria database"}, "values": {"r²SCAN_gap_without_the_coupling_eV": 0.78, "r²SCAN_gap_with_the_coupling_eV": 0.62, "valence_top_at": "near k = (0.04, 0.03, 0.5)", "conduction_bottom_at": "near k = (0.5, 0, 0.46)", "valence_spin_splitting_meV": 160, "valence_spin_splitting_coefficient_α_eV_Å": 1.0, "conduction_spin_splitting_meV": 7, "conduction_spin_splitting_coefficient_α_eV_Å": 0.12}, "ground_state": {"method": "r²SCAN+rVV10", "program": "dft", "energy_above_hull_meV_per_atom": 120, "magnetic_order": "none"}, "notes_on_the_results": {"notes": ["Without the coupling, neither edge is a threefold level that lies clear of the other bands, so no split-off energy is given.", "Spins at the valence edge: the band's two branches lie 158 meV apart. The edge lies 0.105 Å⁻¹ from A, where time reversal makes them meet, and 72 meV higher than the band there. Near A they part by 2αk, with a linear coefficient α of 1.03 eV Å across [0 0 1] and next to nothing along it. The spins circle round the point at right angles to k, in Rashba's pattern. Their component along any one axis makes up at most 50% of their squared length, with each direction of k weighted by its splitting squared. Rashba's pattern makes up 100% of the spins' squared length, with the same weights.", "Spins at the conduction edge: the band's two branches lie 6.6 meV apart. The edge lies 0.029 Å⁻¹ from L, where time reversal makes them meet, and under 1 meV lower than the band there. Near L they part by 2αk, with a linear coefficient α of 0.12 eV Å roughly across [2 1 0] and next to nothing along it. The spins mix Rashba's pattern with Dresselhaus's. Their component along any one axis makes up at most 57% of their squared length, with each direction of k weighted by its splitting squared. The points that are equivalent to it, or nearly, have other axes, and over them all the share is 36%. Rashba's pattern makes up 22% of the spins' squared length, with the same weights.", "The remaining notes are on the crystal's structure and ground state.", "Another structure of this formula, one built by analogy with a form of TlYTe₂, in space group R-3m, lies 102 meV per atom below the crystal."]}, "run_times": {"this_property": ["r²SCAN single point, 2 runs (4 atoms): 4 s (81 k-points) and 11 s (300 k-points) on 4 vCPUs (Intel Xeon).", "r²SCAN single point with band energies, 3 runs (4 atoms, 196 k-points): from 7 s (bands at 12 k-points) to 27 s (bands at 113 k-points) on 4 vCPUs (Intel Xeon), summing to 43 s.", "r²SCAN+SOC single point with band energies (4 atoms, 108 k-points, with a search for the band edges over many further k-points): 11 s on 16 vCPUs (Intel Xeon).", "Together these used 6.8 vCPU-minutes."]}}